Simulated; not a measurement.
{"formula": "Ca2LaSbO6", "space_group": "P2_1/c", "property": "point defect", "of": {"defect": "La vacancy"}, "method": {"name": "r²SCAN supercell at one k-point, searched from several starting structures in PBEsol, corrected for its size, and set against HSE06's band edges", "program": "VASP 6.6.1, with our DFT code for the band edges and the permittivity, and pydefect 0.10.1 for the correction"}, "notes": ["Charges from +1 to −3 were calculated, in a supercell of 80 atoms whose images lie 11.3 Å apart. There, at one mean-value k-point, away from Γ, VASP relaxed 16 defect structures with PBEsol, and then, with r²SCAN, the best at each charge that the defect held. A relaxation stops, often at its first step in the second functional, once it is predicted to gain under 4 meV more in the first or 8 meV in the second, and that gain is counted. One that runs out of steps may have up to 50 meV left. The size correction (after Kumagai and Oba) uses a static permittivity of 17 to 60 by axis.", "The remaining notes are on the crystal's structure and ground state.", "A real form can lie above another if it is made at high pressure or temperature. DFT can also misrank two forms, as r²SCAN puts rutile above anatase, and hcp Co above bcc.", "The gap in r²SCAN is typically 20 to 30% too narrow, by our tests."], "caution": "Some of these results are doubtful; see the notes after them.", "structure": {"cell": {"a": 5.67, "b": 5.984, "c": 10.044, "beta": 124.73}, "sites": [["Ca", "4e", 0.2497, 0.0488, 0.737], ["La", "2a", 0, 0, 0], ["Sb", "2d", 0.5, 0, 0.5], ["O", "4e", 0.1551, 0.0756, 0.278], ["O", "4e", 0.2553, 0.6708, 0.046], ["O", "4e", 0.4191, 0.2249, 0.0838]], "relaxed_in": "r²SCAN", "starting_structure": "a calculated one from the Materials Project"}, "values": {"stable_charges": null, "transition_levels": null, "formation_energy_with_fermi_level_at_valence_band_top_eV": null, "formation_energy_with_fermi_level_in_mid_gap_eV": null}, "ground_state": {"method": "r²SCAN", "program": "our DFT code", "energy_above_hull_meV_per_atom": 64, "magnetic_order": "none"}, "notes_on_the_results": {"notes": ["The band edges are HSE06's, by our DFT code, 5.3 eV apart. Aligned by the mean electrostatic potential, HSE06's valence-band top lies 0.77 eV below r²SCAN's, and its conduction-band bottom 0.33 eV above r²SCAN's, whose gap is 4.24 eV with the supercell's settings. These values leave out spin–orbit coupling, which hardly changes the ground state's gap. Unless it is said below, a deep level stays put while those edges move, so its depth changes by that edge's shift.", "The defect's levels aren't settled, since at a charge of −1 the whole cell rearranged. Started from the same rearrangement, the perfect supercell falls by 0.66 eV in PBEsol, so at the search's rough settings the crystal itself isn't stable.", "The study goes on without counting those runs of the defect, so none of the numbers below is settled. That leaves no calculated state at a charge of −1, though one there may be stable. It may lie far lower, so any formation energy below may be far too high, and any charge beyond those that were calculated is a guess. As the Fermi level rises through the gap, the defect's charge goes from 0 to −1, then −2, then −3. (0/−1) isn't settled: at a charge of 0, a further hole may well be held like the one before it, but this method can't show by how much. (−1/−2) isn't settled: at a charge of −1, a state that holds its hole may be missing. (−2/−3) lies 1.49 eV above the valence-band top and 3.86 eV below the conduction-band bottom: its hole traps itself on a pair of O that were 2.79 Å apart. That comes from the closed shell's own orbital, counted from the band edge, which avoids the self-interaction that spreads such a carrier. This level moves with that edge, so HSE06's shift is no part of its depth. It isn't known whether the defect can turn positive.", "At a charge of −3, its 6 nearest O (at first 2.33 to 2.45 Å away) move about 0.1 Å outwards. At a charge of −2 the defect has the trapped hole. It is shared by two O, which close from 2.79 to 2.42 Å and hold 59% and 33% of its orbital.", "Formation energy, not settled: −0.26 eV with the Fermi level in mid-gap (6.10 eV or less at the valence-band top and −8.28 eV at the conduction-band bottom), under the conditions of growth that favour the defect most, with a chemical potential, counted from the element at 0 K, of −7.94 eV for La, in equilibrium with O₂ gas at 1000 K and 1 bar, solid CaO from the Materials Project, solid Ca₂La₃Sb₃O₁₄ (structure by analogy) and solid Ca₂Sb₂O₇ from the Materials Project. Under the conditions that favour it least, it costs 2.72 eV more. Where the energy is below zero, the defect would form until it had moved the Fermi level. These energies put the crystal 46 meV per atom above its competing phases of other formulas, so it is taken as level with them, which narrows the chemical potentials' range or fixes them.", "At a charge of −2 the defect can capture an electron from the conduction-band bottom, which frees 3.86 eV. Its luminescence isn't settled, since its levels aren't, so these numbers are only for information. The atoms then move, by 5.4 amu^½ Å in mass-weighted distance, and give 1.39 eV to phonons, so the emission peaks at 2.47 eV. Of that relaxation, 0.36 eV is the correction for the cell's size, mostly for the ions' polarisation beyond it. The motion and its forces are only those within the cell. By the forces that set off that motion, the phonons' mean energy is 51 meV, and so the Huang–Rhys factor is 27. That makes the band 0.63 eV wide at half its height in the cold, and 0.72 eV at 300 K. The two states' parabolas cross 1.1 eV up, which is the classical barrier to capture without light. Any error in HSE06's gap passes into these energies.", "At a charge of +1 and −1 at least one starting structure didn't settle, or rearranged the whole cell, and is left out. At a charge of −1 or above, the vacancy's holes can bond the anions around it in many ways. So further starting structures brought those anions together, or moved one towards the empty site. The most promising new structures, if any, were also relaxed in r²SCAN, and count where it finds them clearly lower. A still lower one isn't ruled out. Much of the conduction-band bottom lies on La, whose 4f levels r²SCAN misplaces, so the defect's levels are less sure than usual.", "These further numbers aren't settled. A state at a charge of −1 isn't counted, since the whole cell rearranged. If it is counted, then by r²SCAN's own states, at −1 and −3, without the trapped one, (−1/−3) lies 1.74 eV above the valence-band top. A rearranged cell's energy may include the 0.66 eV that the perfect supercell gains too.", "The remaining notes are on the crystal's structure and ground state.", "The crystal lies 64 meV per atom above another structure of this formula, one from the Materials Project in space group Pc."], "on_the_method": {"known_error": "This sort of defect wasn't checked systematically, but donors' levels deeper than 0.1 eV were 0.4 eV from measured ones on average, and anion vacancies' 0.6 eV; formation energies were 0.5 eV off for Schottky and Frenkel pairs, nearly all in halides, and a like calculation of neutral oxygen vacancies was 0.8 eV off."}}, "run_times": {"this_property": ["Our DFT code, r²SCAN single point (20 atoms, 36 k-points): 12 s on 4 vCPUs (AMD EPYC).", "Our DFT code, HSE06 single point with band energies (20 atoms, 24 k-points, bands at 3 k-points): 2.0 min on 16 vCPUs (AMD EPYC).", "Our DFT code, r²SCAN single point with band energies (20 atoms, 80 k-points, bands at 4 k-points): 18 s on 4 vCPUs (AMD EPYC).", "Our DFT code, r²SCAN DFPT Γ-point phonons, permittivity and Born charges with their ground state (20 atoms, 36 k-points, further k-points of its own for the field's response): 47 s on 16 vCPUs (AMD EPYC).", "pydefect, finite-size charge corrections, 26 runs: 2 to 7 s each on 4 vCPUs (AMD EPYC), summing to 75 s.", "Its runs, timed or not, include those on the perfect crystal, and any on an element, but not those behind its hull of competing phases."]}}